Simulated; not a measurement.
{"formula": "C12H8MnN8", "space_group": "P2_1", "property": "refractive index and optical absorption", "method": {"name": "r²SCAN+rVV10 by independent particles, moved to HSE06's gap, without excitons, local fields, phonons or spin–orbit coupling", "program": "dft", "known_error": "We have no test on magnets, and in our tests on 54 other crystals with direct gaps over 1.2 eV, it missed the refractive index measured below the gap by 3% on average."}, "notes": ["In a magnet one shift for all transitions is crude, and those within an ion's own shell, which colour many such crystals, are missing. Local fields would lower the index and the absorption most for light polarised perpendicular to its layers. In our tests on four layered semiconductors, that index less the one within the layers was 0.2 to 0.6 too high, so a large birefringence may be half the real one, and a small one many times too small or of the wrong sign.", "The onsets share the error of HSE06's gap. We have no test on such magnets, and in our tests on 44 magnetic insulators of 3d metals HSE06 missed the measured gap by 0.7 eV on average.", "The remaining notes are on the crystal's structure and ground state.", "r²SCAN makes azides too stable beside N₂. So an azide can seem stable though the real one would release energy by giving off N₂.", "Without a U, the gap in r²SCAN+rVV10 of a compound with moments on an open d shell can be several times too narrow.", "r²SCAN+rVV10 can choose the wrong magnetic order, or give one to a crystal that really has none."], "structure": {"cell": {"a": 8.477, "b": 6.521, "c": 11.744, "beta": 111.3}, "sites": [["Mn", "2a", 0.2098, -0.003, 0.0222], ["C", "2a", 0.0094, 0.1341, 0.7673], ["C", "2a", 0.0959, 0.9554, 0.7445], ["C", "2a", 0.1057, 0.9123, 0.6312], ["C", "2a", 0.1282, 0.9022, 0.2449], ["C", "2a", 0.1883, 0.7352, 0.618], ["C", "2a", 0.2258, 0.0896, 0.2834], ["C", "2a", 0.2391, 0.6578, 0.827], ["C", "2a", 0.2537, 0.6035, 0.7169], ["C", "2a", 0.2775, 0.1661, 0.4021], ["C", "2a", 0.3435, 0.365, 0.2198], ["C", "2a", 0.3646, 0.3509, 0.4279], ["C", "2a", 0.3964, 0.4538, 0.335], ["N", "2a", 0.0086, 0.1679, 0.8801], ["N", "2a", 0.0751, 0.777, 0.3143], ["N", "2a", 0.0791, 0.8416, 0.1276], ["N", "2a", 0.1654, 0.8311, 0.842], ["N", "2a", 0.2614, 0.1867, 0.1943], ["N", "2a", 0.3817, 0.2097, 0.9818], ["N", "2a", 0.425, 0.7921, 0.1122], ["N", "2a", 0.4772, 0.2485, 0.9339], ["H", "2a", 0.0479, 1.0157, 0.5553], ["H", "2a", 0.1977, 0.7025, 0.5301], ["H", "2a", 0.2479, 0.0812, 0.471], ["H", "2a", 0.2865, 0.5587, 0.9063], ["H", "2a", 0.317, 0.4618, 0.7111], ["H", "2a", 0.3675, 0.4388, 0.1451], ["H", "2a", 0.4065, 0.4152, 0.5194], ["H", "2a", 0.46, 0.6008, 0.3494]], "relaxed_in": "r²SCAN+rVV10", "starting_structure": "a measured one from the Crystallography Open Database"}, "values": {"refractive_index_at_long_wavelengths": 1.87, "electronic_permittivity": 3.49, "refractive_index_at_589_nm": 1.93, "refractive_index_at_589_nm_by_polarisation": {"at 42° from a": 1.77, "along b": 1.99, "at 21° from c": 2.03}, "birefringence_at_long_wavelengths": 0.241, "birefringence_at_589_nm": 0.255, "abbe_number": 17, "onset_of_direct_absorption_at_1_per_μm_eV": 3.25, "onset_above_band_gap_eV": 0.01, "onset_of_direct_absorption_at_10_per_μm_eV": 4.33, "direct_absorption_at_589_nm_per_μm": 0, "efficiency_of_an_ideal_solar_cell_0.5_μm_thick_by_direct_absorption_percent": 1.9}, "ground_state": {"method": "r²SCAN+rVV10", "program": "dft", "energy_above_hull_meV_per_atom": 234, "magnetic_order": "antiferromagnetic"}, "notes_on_the_results": {"notes": ["Every transition is moved up by 1.39 eV, which makes the least direct gap 3.25 eV, as in HSE06. That is also its band gap, to within 0.02 eV.", "The transition across r²SCAN+rVV10's least direct gap, at Γ, is forbidden or nearly so: its Kane energy 2|p|²/m is under 0.01 eV. The first transition at that point whose mean Kane energy is 1 eV or more lies 1.70 eV higher.", "The polarisations' onsets lie close together: their spread, from where one reaches 1 per μm to where all do, is 0.03 eV.", "Up to 10 eV, the mean ε₂, smoothed by 0.1 eV, has 5 peaks, of which the lowest in energy and the most prominent are 0.49 at 3.4 eV, 3.8 at 4.9 eV, 3.5 at 5.9 eV and 5.0 at 7.2 eV.", "The remaining notes are on the crystal's structure and ground state.", "Its volume ends 5% smaller than in the measured structure from which it began. The calculation leaves out thermal and zero-point expansion."]}, "run_times": {"this_property": ["HSE06 single point with band energies (58 atoms, 12 k-points, bands at 8 k-points, spin-polarised): 4.9 min on 16 vCPUs (AMD EPYC).", "r²SCAN+rVV10 single point with independent-particle optics, 2 runs (58 atoms, 72 k-points, spin-polarised): 4.3 min (1 k-point for the optics, 86 empty bands) and 54 min (154 empty bands, k·p interpolation between the k-points) on 16 vCPUs (AMD EPYC).", "Together these used 17 vCPU-hours."]}}